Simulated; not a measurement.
{"material": "amorphous SiO₂/largely crystalline HfO₂ with an oxide layer of 50% Ga and 50% Sn", "family": "dipole layers between amorphous silica and largely crystalline hafnia", "design": {"dopant": "Sn", "codopant": "Ga", "share": 50}, "added_cations_1e14_per_cm2": {"Ga": 3.63, "Sn": 3.63}, "method": "Learned potentials made this structure. NEP89 quenched the two films, and PET-MAD relaxed them, and then, with every mass set to 25 u, melted the middle of the stack at 5000 K, held it at 3200 K for 4.5 ps, cooled it to 1400 K in 9 ps and then to 100 K, and relaxed it. r²SCAN at 500 eV (PAW, Γ point, dipole correction) then relaxed it for up to 12 steps, towards 0.12 eV/Å. Atoms tagged 0 stayed where the potentials put them, and those tagged 2 moved as one body. The undoped stacks' and crystalline oxides' values were calculated beforehand in the DFT code, with the same PAW files. A threshold shift is the vacuum step of a blank, which is the same stack with a layer of HfO₂, less this stack's.", "check_against_measurements": "This method missed its check: for six elements, differences between mean shifts were 0.32 V off, where 0.25 was allowed and predicting no change gives 0.44. That supports a large change's direction, and not its size. The other quantities are unchecked. No measured shift was compared for Ga. No measured shift was compared for Sn.", "limits": "There is no silicon channel, gate metal or fixed charge, and the layer was put at the interface by hand. The potentials have no explicit long-range electrostatics. PET-MAD's energies favour large dipoles more than r²SCAN's do, so it probably exaggerates differences between layers. The slab's free faces can set its gap. The melt's height is fixed by an assumed volume for each oxide, which the added thickness mostly repeats.", "note": "This is one small glass. Its step scatters from glass to glass by 0.6 to 1.2 V, depending on the layer, so only the mean of many is a prediction. A state's shares are as the DFT code divides it among the atoms, and another division would give other shares.", "zero_of_the_shifts": "The blank only adds HfO₂ to HfO₂, which should shift nothing, yet its vacuum step lies 0.26 ± 0.05 V from that of the stack with no layer, for an unknown cause. So the zero of these shifts is unsure by about that much, and those from the blank were mostly more negative than the measured ones.", "threshold_shift_of_all_cells_V": {"mean": 0.035, "standard_error": 0.071, "cells": 122, "mean_from_the_stack_with_no_layer": 0.296}, "r2SCAN": {"vacuum_step_hafnia_less_silica_eV": -1.265, "slab_gap_eV": 2.458, "highest_filled_state_shares": {"O": 0.95, "Si": 0.0, "Hf": 0.05, "Ga": 0.0, "Sn": 0.0}, "lowest_empty_state_shares": {"O": 0.55, "Si": 0.03, "Hf": 0.04, "Ga": 0.04, "Sn": 0.34}, "threshold_shift_V": -0.284, "largest_force_left_eV_per_angstrom": 0.109, "dopants": {"Ga": {"effective_coordination_number": 3.82, "oxygen_bond_angstrom": 1.848, "share_of_its_oxygens_on_Si": 0.69, "share_of_its_oxygens_on_Hf": 0.31}, "Sn": {"effective_coordination_number": 5.02, "oxygen_bond_angstrom": 2.04, "share_of_its_oxygens_on_Si": 0.41, "share_of_its_oxygens_on_Hf": 0.53}}, "Si_O_Si_bridges": 39, "oxygens_on_one_Si": 18, "O_O_bonds": 0}, "structure_from_the_learned_potentials": {"cell_angstrom": [10.5, 10.5, 29.0], "elements": "O O Si O O O O O O O Si O O O Si Si O O Si Si O O Si Si O O Si O Si Si O Si Si Si Si Si O Si Si O Si O Si O O O O O Si O O O O O O Si O O O O O O O Si O O Si O O O O O Hf O O Hf O O O O O Hf Hf Hf O Hf O O O O Hf O O O Hf O O Hf Hf O O O O O O O Hf O O O Hf Hf Hf O O O O O O O O Hf O O O Hf Hf Hf O Hf O Hf O O Hf O O O O Hf Hf Hf O O O O O Ga Sn O O O Ga O O O O Ga Sn Sn O Ga O Sn O O", "tags": "0101110100101101000010010111110001110000000001010000111101111101111110002112122122111122222122111122112112122111211221212211211212222112112212211111111111111111111111", "positions_angstrom": [[8.918, 8.432, 8.36], [2.876, 9.982, 12.173], [9.775, 1.052, 7.126], [7.965, 10.128, 10.082], [8.47, 9.338, 12.698], [5.509, 0.581, 11.012], [4.837, 8.443, 7.957], [0.558, 8.648, 12.6], [6.283, 1.078, 8.573], [0.777, 1.049, 6.538], [5.167, 7.76, 13.201], [5.702, 6.305, 5.529], [0.321, 9.654, 9.907], [5.178, 6.546, 9.973], [7.134, 6.383, 6.401], [3.3, 5.124, 16.249], [3.78, 4.45, 5.274], [2.109, 9.531, 5.414], [1.842, 8.138, 6.255], [5.511, 2.351, 7.928], [10.127, 0.112, 17.649], [2.535, 3.349, 7.228], [4.111, 5.93, 5.925], [8.242, 3.698, 10.517], [6.579, 3.515, 7.705], [2.891, 3.853, 15.457], [0.615, 0.803, 9.851], [4.226, 4.738, 11.5], [9.464, 8.135, 12.368], [9.235, 9.111, 9.77], [4.159, 5.885, 7.549], [8.142, 3.76, 7.427], [2.794, 3.078, 8.797], [0.318, 3.6, 12.73], [2.66, 5.086, 11.114], [5.478, 1.507, 14.971], [8.94, 2.442, 6.826], [2.239, 0.499, 6.112], [9.228, 8.556, 6.769], [8.087, 7.658, 6.0], [5.133, 6.892, 8.392], [8.111, 5.044, 6.402], [3.501, 2.99, 5.963], [4.367, 2.756, 8.996], [4.866, 2.257, 6.453], [0.353, 1.163, 11.413], [2.849, 6.98, 5.606], [6.997, 4.704, 10.95], [3.508, 9.333, 8.287], [3.264, 0.193, 7.393], [6.653, 6.576, 7.944], [2.259, 8.384, 7.824], [9.23, 7.851, 10.805], [2.336, 6.673, 11.156], [6.732, 0.926, 14.143], [4.313, 9.992, 11.262], [0.204, 7.961, 6.312], [2.39, 4.387, 9.658], [7.614, 2.193, 10.572], [5.899, 6.434, 12.575], [6.014, 8.371, 14.436], [1.602, 4.354, 12.125], [8.663, 4.085, 8.938], [6.867, 0.831, 10.091], [3.599, 9.715, 9.829], [9.54, 3.679, 11.618], [5.62, 5.567, 11.221], [1.864, 1.771, 9.349], [8.043, 5.346, 16.045], [9.102, 10.183, 6.517], [2.8, 1.732, 5.181], [9.939, 0.973, 8.746], [10.35, 8.083, 23.392], [5.061, 0.066, 20.137], [5.115, 2.748, 19.944], [6.85, 2.835, 23.395], [3.448, 10.397, 18.138], [1.603, 4.129, 23.767], [3.35, 1.36, 22.005], [2.923, 7.452, 18.939], [10.348, 9.335, 21.809], [3.35, 2.834, 23.393], [6.29, 8.973, 16.334], [8.686, 1.237, 18.598], [10.341, 5.449, 18.14], [8.412, 6.245, 18.182], [8.6, 1.69, 23.819], [3.35, 6.611, 22.007], [6.851, 6.61, 22.007], [8.599, 9.378, 23.767], [8.6, 5.498, 22.294], [8.404, 0.068, 20.156], [10.351, 6.613, 22.003], [1.599, 1.688, 23.817], [1.593, 1.274, 18.444], [6.63, 4.961, 18.115], [3.393, 2.388, 18.223], [10.439, 3.955, 19.692], [3.35, 8.084, 23.394], [5.1, 1.688, 23.818], [1.778, 10.476, 20.042], [6.686, 7.434, 17.589], [10.35, 1.361, 22.006], [2.034, 1.069, 16.304], [10.06, 7.259, 16.313], [5.101, 6.938, 23.819], [4.869, 6.603, 18.397], [6.849, 9.334, 21.81], [10.349, 4.085, 21.812], [6.935, 2.235, 18.207], [7.109, 9.015, 19.703], [5.113, 1.252, 18.492], [6.852, 8.083, 23.394], [8.625, 7.854, 19.249], [2.163, 6.265, 16.007], [5.096, 4.129, 23.767], [8.597, 4.13, 23.769], [1.606, 2.707, 19.946], [6.85, 1.361, 22.007], [6.812, 10.174, 18.07], [8.602, 6.938, 23.819], [5.1, 0.248, 22.294], [5.265, 8.057, 19.723], [4.388, 8.303, 16.766], [3.35, 4.084, 21.809], [3.292, 3.873, 19.705], [6.887, 3.716, 19.749], [1.599, 0.248, 22.292], [4.939, 5.344, 20.046], [5.1, 5.498, 22.295], [5.099, 9.378, 23.767], [8.599, 0.249, 22.294], [6.85, 4.083, 21.811], [10.369, 2.483, 18.223], [3.416, 9.22, 19.777], [1.598, 9.379, 23.765], [8.662, 2.744, 20.009], [8.483, 5.242, 19.985], [3.35, 9.333, 21.81], [10.35, 2.834, 23.395], [1.415, 6.75, 17.749], [1.599, 5.499, 22.295], [1.599, 6.938, 23.819], [8.265, 9.33, 15.746], [5.118, 8.766, 11.909], [4.867, 5.602, 16.183], [3.17, 5.118, 17.935], [2.507, 2.223, 14.915], [0.987, 0.189, 13.054], [5.896, 2.904, 15.681], [9.96, 0.265, 14.462], [1.448, 8.74, 17.183], [2.353, 8.0, 12.401], [1.165, 2.239, 13.528], [10.289, 4.278, 14.124], [3.612, 7.523, 13.625], [4.066, 1.566, 14.181], [8.144, 10.326, 14.138], [10.349, 9.442, 16.058], [9.558, 5.899, 14.906], [1.604, 5.216, 20.135], [6.387, 4.514, 16.259], [5.125, 0.373, 16.192], [3.058, 9.721, 16.232], [9.232, 6.821, 13.252], [1.726, 9.551, 14.693]]}, "structure_after_r2SCAN": {"cell_angstrom": [10.5, 10.5, 29.0], "elements": "O O Si O O O O O O O Si O O O Si Si O O Si Si O O Si Si O O Si O Si Si O Si Si Si Si Si O Si Si O Si O Si O O O O O Si O O O O O O Si O O O O O O O Si O O Si O O O O O Hf O O Hf O O O O O Hf Hf Hf O Hf O O O O Hf O O O Hf O O Hf Hf O O O O O O O Hf O O O Hf Hf Hf O O O O O O O O Hf O O O Hf Hf Hf O Hf O Hf O O Hf O O O O Hf Hf Hf O O O O O Ga Sn O O O Ga O O O O Ga Sn Sn O Ga O Sn O O", "tags": "0101110100101101000010010111110001110000000001010000111101111101111110002112122122111122222122111122112112122111211221212211211212222112112212211111111111111111111111", "positions_angstrom": [[8.918, 8.432, 8.36], [2.926, 10.113, 12.141], [9.775, 1.052, 7.126], [7.995, 10.15, 10.069], [8.486, 9.392, 12.685], [5.546, 0.612, 11.008], [4.837, 8.443, 7.957], [0.6, 8.8, 12.487], [6.283, 1.078, 8.573], [0.777, 1.049, 6.538], [5.119, 7.82, 13.096], [5.702, 6.305, 5.529], [0.37, 9.643, 9.834], [5.171, 6.545, 9.962], [7.134, 6.383, 6.401], [3.128, 5.571, 15.9], [3.78, 4.45, 5.274], [2.109, 9.531, 5.414], [1.842, 8.138, 6.255], [5.511, 2.351, 7.928], [10.031, 0.576, 17.423], [2.535, 3.349, 7.228], [4.111, 5.93, 5.925], [8.216, 3.731, 10.509], [6.579, 3.515, 7.705], [2.777, 4.254, 15.153], [0.637, 0.795, 9.804], [4.168, 4.797, 11.504], [9.524, 8.232, 12.346], [9.265, 9.128, 9.752], [4.159, 5.885, 7.549], [8.142, 3.76, 7.427], [2.794, 3.078, 8.797], [0.27, 3.804, 12.694], [2.63, 5.2, 11.051], [5.427, 1.896, 14.662], [8.94, 2.442, 6.826], [2.239, 0.499, 6.112], [9.228, 8.556, 6.769], [8.087, 7.658, 6.0], [5.133, 6.892, 8.392], [8.111, 5.044, 6.402], [3.501, 2.99, 5.963], [4.367, 2.756, 8.996], [4.866, 2.257, 6.453], [0.285, 1.17, 11.329], [2.849, 6.98, 5.606], [6.943, 4.696, 10.945], [3.508, 9.333, 8.287], [3.264, 0.193, 7.393], [6.653, 6.576, 7.944], [2.259, 8.384, 7.824], [9.251, 7.888, 10.801], [2.391, 6.802, 10.979], [6.681, 1.171, 13.931], [4.323, 10.058, 11.211], [0.204, 7.961, 6.312], [2.373, 4.383, 9.656], [7.634, 2.209, 10.571], [5.876, 6.466, 12.568], [5.939, 8.584, 14.255], [1.499, 4.648, 12.092], [8.663, 4.085, 8.938], [6.897, 0.848, 10.078], [3.579, 9.784, 9.8], [9.499, 3.767, 11.607], [5.585, 5.582, 11.221], [1.886, 1.762, 9.329], [7.97, 5.708, 15.798], [9.102, 10.183, 6.517], [2.8, 1.732, 5.181], [9.939, 0.973, 8.746], [10.19, 8.646, 23.052], [4.921, 0.588, 19.825], [4.958, 3.262, 19.621], [6.69, 3.398, 23.055], [3.343, 10.874, 17.856], [1.443, 4.691, 23.427], [3.19, 1.923, 21.665], [2.854, 7.907, 18.706], [10.188, 9.897, 21.469], [3.19, 3.397, 23.053], [6.168, 9.453, 16.032], [8.514, 1.736, 18.263], [10.152, 5.758, 17.768], [8.27, 6.758, 17.834], [8.44, 2.252, 23.479], [3.19, 7.174, 21.667], [6.691, 7.173, 21.667], [8.439, 9.941, 23.427], [8.44, 6.06, 21.954], [8.267, 0.598, 19.833], [10.191, 7.175, 21.663], [1.439, 2.25, 23.477], [1.442, 1.767, 18.137], [6.439, 5.478, 17.775], [3.251, 2.887, 17.895], [10.245, 4.41, 19.358], [3.19, 8.647, 23.054], [4.94, 2.251, 23.478], [1.663, 11.015, 19.724], [6.576, 7.929, 17.276], [10.19, 1.924, 21.666], [1.942, 1.455, 16.016], [9.828, 7.654, 16.262], [4.941, 7.501, 23.479], [4.769, 7.11, 18.061], [6.689, 9.896, 21.47], [10.189, 4.648, 21.472], [6.771, 2.772, 17.876], [7.001, 9.525, 19.393], [4.98, 1.753, 18.177], [6.692, 8.646, 23.054], [8.513, 8.368, 18.918], [1.817, 6.568, 15.773], [4.936, 4.691, 23.427], [8.437, 4.693, 23.429], [1.463, 3.262, 19.616], [6.69, 1.924, 21.667], [6.687, 10.697, 17.78], [8.442, 7.5, 23.479], [4.94, 0.81, 21.954], [5.165, 8.577, 19.39], [4.275, 8.71, 16.531], [3.19, 4.647, 21.469], [3.172, 4.372, 19.366], [6.719, 4.255, 19.417], [1.439, 0.811, 21.952], [4.81, 5.847, 19.734], [4.94, 6.061, 21.954], [4.939, 9.941, 23.427], [8.439, 0.812, 21.954], [6.69, 4.646, 21.471], [10.217, 2.944, 17.902], [3.31, 9.7, 19.48], [1.438, 9.941, 23.425], [8.492, 3.251, 19.667], [8.322, 5.764, 19.655], [3.19, 9.895, 21.47], [10.19, 3.397, 23.055], [1.307, 7.056, 17.688], [1.439, 6.061, 21.954], [1.439, 7.5, 23.479], [8.147, 9.757, 15.604], [5.067, 8.749, 11.755], [4.707, 6.024, 15.824], [3.062, 5.616, 17.607], [2.501, 2.589, 14.647], [1.015, 0.346, 12.962], [5.867, 3.323, 15.291], [9.945, 0.492, 14.298], [1.32, 9.086, 17.05], [2.346, 8.1, 12.255], [1.142, 2.441, 13.323], [10.261, 4.391, 14.14], [3.56, 7.573, 13.505], [4.033, 1.97, 13.843], [8.136, 10.614, 13.92], [10.194, 9.751, 15.97], [9.731, 6.083, 14.95], [1.41, 5.833, 19.671], [6.264, 4.953, 15.924], [4.997, 0.818, 15.907], [2.911, 10.085, 16.059], [9.427, 6.921, 13.248], [1.697, 9.762, 14.542]]}, "run_times": ["melt and quench of 2 cells with the learned potential PET-MAD, 64 runs (166 atoms): 2,485 to 5,979 s each on 4 vCPUs (AMD EPYC, Intel Xeon).", "r²SCAN relaxation, 128 runs (166 atoms): 150 to 1,558 s each on 16 vCPUs (AMD EPYC, Intel Xeon).", "HSE06 single point, 4 runs (166 atoms): 434 to 637 s each on 16 vCPUs (AMD EPYC)."]}